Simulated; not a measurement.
{"formula": "NbPdTe5", "space_group": "Pnma", "property": "band gap", "method": {"name": "HSE06, without phonons or spin–orbit coupling, but for the values that name the coupling", "program": "dft", "known_error": "In our tests HSE06 closed several narrow gaps, of up to 0.3 eV, and an optical one of 0.75 eV. A zero can also be false where the real crystal has a lower symmetry."}, "notes": ["The calculation keeps the crystal's symmetry, so it could miss a gap that needs orbitals or charges to order, or atoms to pair."], "structure": {"cell": {"a": 15.628, "b": 3.751, "c": 13.169}, "sites": [["Pd", "4c", 0.0896, 0.25, 0.2432], ["Nb", "4c", 0.1602, 0.25, 0.7482], ["Te", "4c", 0.2358, 0.25, 0.3545], ["Te", "4c", 0.3245, 0.25, 0.6371], ["Te", "4c", 0.3434, 0.25, 0.0857], ["Te", "4c", 0.4409, 0.25, 0.3632], ["Te", "4c", 0.4939, 0.25, 0.8502]], "relaxed_in": "r²SCAN+rVV10", "starting_structure": "a calculated one from the Materials Project"}, "values": {"band_gap_eV": 0.0, "band_gap_with_spin_orbit_eV": 0.0}, "ground_state": {"method": "r²SCAN+rVV10", "program": "dft", "energy_above_hull_meV_per_atom": 0, "band_gap_eV": 0.0, "band_gap_with_spin_orbit_eV": 0.0, "magnetic_order": "none"}, "notes_on_the_results": {"notes": ["When HSE06 is made self-consistent with spin–orbit coupling, there is still no gap."]}, "run_times": {"this_property": ["HSE06 single point with band energies (28 atoms, 12 k-points, bands at 6 k-points): 62 s on 32 vCPUs (AMD EPYC).", "HSE06 single point (28 atoms, 12 k-points): 41 s on 32 vCPUs (AMD EPYC).", "r²SCAN+SOC single point with band energies (28 atoms, 40 k-points, with a search for the band edges over many further k-points): 84 s on 16 vCPUs (AMD EPYC).", "HSE06+SOC single point with band energies (28 atoms, 12 k-points, bands at 4 k-points): 19 min on 8 vCPUs (AMD EPYC).", "r²SCAN single point (28 atoms, 12 k-points): 23 s on 4 vCPUs (AMD EPYC).", "r²SCAN single point (28 atoms, 120 k-points): 30 s on 16 vCPUs (AMD EPYC).", "r²SCAN single point with band energies (28 atoms, 72 k-points, bands at 84 k-points): 48 s on 16 vCPUs (AMD EPYC).", "Together these used 4.3 vCPU-hours."]}}